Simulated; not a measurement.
{"title": "A matched pair for the selective deposition of Ru: Ru(tmm)(CO)₃, with no inhibitor, on Ru(0001) and on Ta₂O₅", "precursor": "Ru(tmm)(CO)₃ [tricarbonyl(trimethylenemethane)ruthenium]", "co-reactant": "H₂ [hydrogen]", "series": ["Selective deposition: each precursor, with no inhibitor, on two surfaces. The first is bare Ru(0001), and the second is amorphous Ta₂O₅ with 4.7 OH per nm²", "Selective deposition: Ru(tmm)(CO)₃ [tricarbonyl(trimethylenemethane)ruthenium], with no inhibitor, on two surfaces. The first is bare Ru(0001), and the second is each member in turn"], "method": "Plane-wave PAW DFT, on periodic slabs. Learned potentials quenched any glass and proposed the poses and paths, and r²SCAN+rVV10 refined the lowest, so it gives the structures, bond lengths and charges. The other functionals' energies are single points on those structures, with hybrids only where the slab has a gap. A lower pose or path may exist, and only a few sorts of first reaction were searched.", "known_errors": "Such calculations failed our test of whether they predict a measured selectivity. A kinetic rule, which we fixed beforehand, turned their energies into a call of growth on one surface, on the other, or with no selectivity. It was right for 22 of 50 published cases (44%), where always saying “no selectivity” is right for 25. Of the 25 selective cases it got 6 and had 3 backwards, and it called 9 of the other 25 selective. Where all the functionals agreed it was right for 19 of 38. On 24 further cases it got 11, as does that same guess. This tests the slabs, the energies and that rule together, and says nothing of any one energy's accuracy. The simpler comparisons of rates that are given here weren't tested themselves, and neither they nor the methods' agreement should be read as a forecast of whether or where a film grows. Each surface is one small, ideal patch, which is taken to stay as it is. A rate is that of the most reactive site that was found, however scarce, so a face with few such sites can seem as reactive as one with many. Steps, grain boundaries, dirt, later reactions, the precursor's decomposition in the gas and the growth of nuclei are left out, so a ratio of first steps' rates isn't a film's selectivity. This method's transition states missed our check against measurements: r²SCAN+rVV10 put 18 of 19, mostly of small molecules on silicon and metals, lower against the gas than experiments do, and was off by 0.38 eV on average (76% of their mean size, or 3.7 decades in a rate at 250 °C), and rev-vdW-DF2 by 0.30 eV (59%). A second check judged r²SCAN+rVV10's mean errors by pass marks that we fixed beforehand. Its measurements are mostly of small molecules, and its desorptions mostly of weakly bound ones, near 200 K. The 55 free-energy barriers to desorption from metals were 22% off, mostly too high, which passes, but is no better than guessing one value for all (rev-vdW-DF2 was 30% off, mostly too low, and misses). Without Au and Ag r²SCAN+rVV10's error is 32%, which would miss. The 31 on bare oxides and graphite were 18% off, which passes (rev-vdW-DF2 was 29% off, and misses). The 20 prefactors of desorption were 1.5 decades off, mostly too high, which only just passes, but is no better than guessing one value for all. The 16 free-energy barriers to a first reaction on metals were 26% off, mostly too low, which misses (rev-vdW-DF2 was 26% off, mostly too low, and misses). The 14 free-energy barriers to a layer's decomposition on metals were 51% off, mostly too high, which misses, and is no better than guessing one value for all (rev-vdW-DF2 was 50% off, and misses). The worst was four times too high, in a perfect layer that left its fragments no free site, and 3 more layers gave no value. The 10 chances that a precursor reacts at a collision were 4.2 decades off, too high in 8, which misses, and is no better than guessing one value for all (rev-vdW-DF2 was 4.0 decades off, too high in 8, and misses). About half of those references are our estimates from the dose that saturates a face, whereas the calculation is for its best site. The 12 chances that H₂ or CH₄ reacts at a collision with a metal were 1.6 decades off, too high in 12, which passes (rev-vdW-DF2 was 1.0 decades off, too high in 10, and passes). The 43 full layers' densities were 27% off, which misses. On metals the outcome was right for 42 of 43 molecules that react on heating, and 18 of 27 that leave whole, which misses. Another 5 of its slowest cases hadn't ended. No rate was checked for a precursor of Mo, Ru or Hf, on a native oxide, or for any precursor on a layer. The Ta₂O₅ slab isn't in its lowest form. The values here count from the slab as it was prepared, unless they say otherwise.", "definitions": "Energies are electronic ones, in eV, with no zero-point term. A binding energy, a top and a reaction energy count from the surface and the molecule apart, and are negative where they lie lower. A reaction's top is its highest saddle, or what stands in for one, and its products may lie higher still. Its barrier is that top above the whole molecule's bound state, as it's given. No barrier was searched between that state and the gas or a path's start, so the desorption barrier is taken as the binding's size. A reaction's values are those of the site where its path was followed, and its product may lie lower at another. A table of the fastest reaction's rates takes each method's own fastest at each temperature. A star marks what is bound to the surface, and ·H a molecule or ligand that has taken up a hydrogen.", "rates": {"about": "Rates are by transition-state theory, from each named method's energies on r²SCAN+rVV10's structures, with a value for each temperature. The spread is the range of the methods' logarithms. rev-vdW-DF2 and optB88-vdW are close kin, so their agreement shows little. Gases are ideal, with their translation, rigid rotation, symmetry number and spin. Calculated vibrations are r²SCAN+rVV10's harmonic ones, of the whole molecule and of the surface's light atoms that it engages. A small imaginary one counts as real, and any under 50 cm⁻¹ is raised to that. Estimated vibrations come from a rule of ours, which turns a gas's rigid motions into soft vibrations and is fitted to calculated ones, so their prefactors are only typical ones. On 919 calculated states, most of them outside that fit, it misses the free energy's thermal part by 12% on average (about 13-fold in a rate at 280 °C), and by far more with bulky ligands, so it's shifted to match a like calculated state where there is one. Every site is taken to cover 0.2 nm², to match the calculated one, to ignore its neighbours and to trap each molecule that strikes it while it's empty. Desorption follows from that by detailed balance. “At once” marks a constant over kT/h, about 10¹³ s⁻¹, where this theory fails and no spread is given. A reaction's rate is how fast an unreacted site is converted for good, if that were its only reaction. A product can fall back until its by-product leaves, or until a further step uses it up, which is assumed to take a second. Only the time that a site spends unreacted is counted, so a rate can exceed that step's. An H atom that splits off an arriving molecule on a metal is assumed not to return. The rate includes the wait for a molecule, so it can't exceed the collisions, and methods that all reach that limit may still differ on the barrier. Tunnelling, other conformers and a weakly bound molecule's free gliding are left out, so the spread isn't the whole error. These are single steps on an ideal face, and not rates of growth.", "celsius": [150, 250, 350], "pressures_Pa": {"precursor": 10, "co-reactant": 100}}, "surfaces": {"Ru(0001)": {"is": "bare Ru(0001)", "work_function_eV": {"r²SCAN+rVV10": 5.15}}, "Ta₂O₅": {"is": "amorphous Ta₂O₅ with 4.7 OH per nm²", "note": "This is one patch of 1.3 nm² of one glass, whose sites differ from each other and from other patches'.", "slab's_band_edges_from_the_vacuum_eV": {"r²SCAN+rVV10": {"highest_filled": -6.63, "lowest_empty": -2.87}, "HSE06-D3(BJ)": {"highest_filled": -7.41, "lowest_empty": -2.54}}}}, "precursor_on_the_clean_surfaces": {"Ru(0001)": {"cell": "1.01 nm², 64 atoms before the gas, 3×3 k-points and 540 eV", "doubts": ["Some of these results are doubtful; see the notes after them."], "whole_molecule": {"held_by": "10 bonds between its C and the face's Ru, 3 bonds between its Ru and the face's Ru and 1 bond between its O and the face's Ru", "shortest_distances_Å": {"its C to the face's Ru": 2.0, "its Ru to the face's Ru": 2.66, "its O to the face's Ru": 2.19}, "its_most_stretched_bond": "Ru–C, by 61%", "bader_charge_of_the_bound_molecule_e": -1.39, "binding_energy_eV": {"r²SCAN+rVV10": -4.17, "rev-vdW-DF2": -3.54, "optB88-vdW": -3.2, "spread": "0.97 eV (23%)"}, "vibrations": "calculated", "desorption": {"log10_prefactor_per_second_at_250_C": 18.9, "log10_rate_constant_per_second": {"r²SCAN+rVV10": [-32.3, -22.5, -15.8], "rev-vdW-DF2": [-24.7, -16.3, -10.7], "optB88-vdW": [-20.7, -13.1, -8.0], "spread": [11.6, 9.4, 7.8]}}}, "fastest_reaction_by_r²SCAN+rVV10_at_250_C": {"equation": "Ru(tmm)(CO)₃ → C₇H₅O₃Ru* + H*, by C–H scission", "doubts": ["Its top is the highest structure on the lowest way through all that DFT's search calculated, and may be no true saddle.", "Some of these results are doubtful; see the notes after them."], "sort": "scission of one of its C–H bonds", "lengths_at_its_top_Å": {"C–H, parting": 1.57}, "bader_charge_of_the_gas's_atoms_at_its_end_e": -1.74, "barrier_eV": {"optB88-vdW": 0.31}, "top_eV": {"r²SCAN+rVV10": -3.91, "rev-vdW-DF2": -3.27, "optB88-vdW": -2.89, "spread": "1.02 eV (26%)"}, "reaction_energy_eV": {"r²SCAN+rVV10": -4.55, "rev-vdW-DF2": -3.88, "optB88-vdW": -3.49, "spread": "1.06 eV (23%)"}, "vibrations": "calculated", "log10_prefactor_per_second_at_250_C": 13.1, "notes_on_the_results": {"doubts": ["An approximate top stands in for its transition state, so its rate is rough."]}}, "log10_rate_of_the_fastest_reaction_per_site_per_second": {"r²SCAN+rVV10": [4.2, 4.2, 4.1], "rev-vdW-DF2": [4.2, 4.2, 4.1], "optB88-vdW": [4.2, 4.2, 4.1], "spread": [0.0, 0.0, 0.0]}, "other_reactions": [{"equation": "Ru(tmm)(CO)₃ → Ru(tmm)(CO)₂* + CO*", "doubts": ["Some of these results are doubtful; see the notes after them."], "r²SCAN+rVV10": {"top_eV": -3.94, "reaction_energy_eV": -4.26}, "notes_on_the_results": {"doubts": ["At 250 °C its product mostly falls back.", "Its top has no imaginary vibration among the atoms that were moved, so it's very flat, or needs more of the face to move.", "Its reaction energy is that of a lower form of the product, to which no way was calculated."]}}], "notes_on_the_results": {"doubts": ["The bound molecule has a bond far longer than in the gas (Ru–C, by 61%), so it's only loosely called whole. Its binding, and the barriers that count from it, are those of a molecule that has already opened or partly come apart."]}}, "Ta₂O₅": {"whole_molecule": {"held_by": "1 hydrogen bond between its O and the face's H", "shortest_distances_Å": {"its O to the face's H": 2.14}, "bader_charge_of_the_bound_molecule_e": 0.0, "binding_energy_eV": {"r²SCAN+rVV10": -0.96, "rev-vdW-DF2": -0.75, "optB88-vdW": -1.06, "HSE06-D3(BJ)": -1.12, "ωB97M-V": -1.04, "spread": "0.37 eV (39%)"}, "vibrations": "calculated", "desorption": {"log10_prefactor_per_second_at_250_C": 17.5, "log10_rate_constant_per_second": {"r²SCAN+rVV10": [7.3, 9.3, 10.6], "rev-vdW-DF2": [9.9, 11.4, 12.4], "optB88-vdW": [6.1, 8.3, 9.8], "HSE06-D3(BJ)": [5.5, 7.8, 9.3], "ωB97M-V": [6.4, 8.5, 10.0], "spread": [4.4, 3.6, 3.1]}}}, "fastest_reaction_by_r²SCAN+rVV10_at_250_C": {"equation": "O–H* + Ru(tmm)(CO)₃ → O–Ru(CO)₃(tmm·H)*", "doubts": ["Some of these results are doubtful; see the notes after them."], "sort": "addition of the face's O–H to its tmm ligand and its Ru", "lengths_at_its_top_Å": {"O–H, parting": 1.45, "H–C, forming": 1.35, "Ru–O, forming": 3.2}, "bader_charge_of_the_gas's_atoms_at_its_end_e": 0.71, "barrier_eV": {"r²SCAN+rVV10": 1.22, "rev-vdW-DF2": 1.08, "optB88-vdW": 1.13, "HSE06-D3(BJ)": 1.25, "ωB97M-V": 1.28, "spread": "0.20 eV (16%)"}, "top_eV": {"rev-vdW-DF2": 0.33, "optB88-vdW": 0.06, "HSE06-D3(BJ)": 0.14, "ωB97M-V": 0.24}, "reaction_energy_eV": {"r²SCAN+rVV10": -1.41, "rev-vdW-DF2": -1.19, "optB88-vdW": -1.57, "HSE06-D3(BJ)": -1.49, "ωB97M-V": -1.54, "spread": "0.38 eV (27%)"}, "vibrations": "calculated", "log10_prefactor_per_second_at_250_C": 12.9, "notes_on_the_results": {"doubts": ["A path with a saddle 0.24 eV lower was passed over, for its poorer product or its other stages.", "Its reaction energy is that of a lower form of the product, to which no way was calculated."]}}, "log10_rate_of_the_fastest_reaction_per_site_per_second": {"r²SCAN+rVV10": [-3.3, -2.8, -3.4], "rev-vdW-DF2": [-4.2, -5.1], "optB88-vdW": [-1.0, -1.0, -2.0], "HSE06-D3(BJ)": [-1.9, -1.7, -2.7], "ωB97M-V": [-3.1, -2.6, -2.6]}, "other_reactions": [{"equation": "Ru(tmm)(CO)₃ → Ru(tmm)(CO)₂* + CO", "r²SCAN+rVV10": {"top_eV": 0.69, "reaction_energy_with_the_by_product_in_the_gas_eV": 0.4}}]}}, "co_reactant_on_the_clean_surface": {"Ru(0001)": {"cell": "1.01 nm², 64 atoms before the gas, 3×3 k-points and 510 eV", "doubts": ["Some of these results are doubtful; see the notes after them."], "whole_molecule": {"held_by": "2 bonds between its H and the face's Ru", "shortest_distances_Å": {"its H to the face's Ru": 1.7}, "its_most_stretched_bond": "H–H, by 28%", "bader_charge_of_the_bound_molecule_e": -0.07, "binding_energy_eV": {"r²SCAN+rVV10": -0.68, "rev-vdW-DF2": -0.51, "optB88-vdW": -0.43, "spread": "0.25 eV (37%)"}, "vibrations": "calculated", "desorption": {"log10_prefactor_per_second_at_250_C": 14.7, "log10_rate_constant_per_second": {"r²SCAN+rVV10": [7.1, 8.5, 9.5], "rev-vdW-DF2": [9.1, 10.2, 10.9], "optB88-vdW": [10.1, 11.0, 11.6], "spread": [3.0, 2.5, 2.1]}}}, "fastest_reaction_by_r²SCAN+rVV10_at_250_C": {"equation": "H₂ → H* + H*", "doubts": ["Some of these results are doubtful; see the notes after them."], "sort": "scission of its H–H bond", "lengths_at_its_top_Å": {"H–H, parting": 1.17}, "bader_charge_of_the_gas's_atoms_at_its_end_e": -0.56, "barrier_eV": {"r²SCAN+rVV10": 0.02, "rev-vdW-DF2": 0.03, "optB88-vdW": 0.04, "spread": "0.02 eV"}, "top_eV": {"r²SCAN+rVV10": -0.66, "rev-vdW-DF2": -0.48, "optB88-vdW": -0.38, "spread": "0.28 eV (42%)"}, "reaction_energy_eV": {"r²SCAN+rVV10": -1.38, "rev-vdW-DF2": -1.17, "optB88-vdW": -1.04, "spread": "0.34 eV (25%)"}, "vibrations": "calculated", "notes_on_the_results": {"doubts": ["By r²SCAN+rVV10 at 250 °C its H could return within a second, so its rate holds only if that H is carried off."]}}, "log10_rate_of_the_fastest_reaction_per_site_per_second": {"r²SCAN+rVV10": [6.3, 6.2, 6.2], "rev-vdW-DF2": [6.3, 6.2, 6.2], "optB88-vdW": [6.3, 6.2, 6.2], "spread": [0.0, 0.0, 0.0]}, "notes_on_the_results": {"doubts": ["The bound molecule has a bond far longer than in the gas (H–H, by 28%), so it's only loosely called whole."]}}}, "comparison": {"about": "These are calculated steps on ideal slabs, and no forecast of whether or where a film grows, even where the methods agree. A rule that we built on such steps called 22 of 50 published cases of selective deposition rightly (44%), where always saying “no selectivity” gets 25. What follows comes from the same states as the rates above. The precursor's uptake is how often an empty site gains it for at least a second. Where the bound molecule stays that long, every collision is assumed to count, less any that a calculated saddle before that state turns back. Otherwise it's the collisions times the chance of its likeliest reaction that leaves its central atom there. It has a range where a product can fall back or carry that atom off, or where the whole molecule, if it ignored its neighbours, would fill most sites but leaves within a second, as the further step that uses that state up takes a second or no time. Where r²SCAN+rVV10 has a by-product leave within that second, its calculated exit is the further step, and gives no range.", "log10_of_the_precursor's_uptake_on_Ru(0001)_over_that_on_Ta₂O₅": {"r²SCAN+rVV10": [7.5, 7.0, 7.5], "rev-vdW-DF2": [8.4, 8.0, "7.2 to 9.3"], "optB88-vdW": [5.2, 5.1, "5.0 to 6.2"], "spread": [3.2, 2.9, 3.1]}, "at_250_C": "By r²SCAN+rVV10, on Ru(0001) the precursor binds by 4.2 eV and stays, and is assumed to be taken up at every collision, which is an upper limit, as any barrier on its way in is left out. On Ru(0001) its bound state already has a bond far longer than in the gas, and so is partly reacted. On Ta₂O₅ the precursor is taken up by reacting (O–H* + Ru(tmm)(CO)₃ → O–Ru(CO)₃(tmm·H)*), at about 10^-3 s⁻¹. On Ta₂O₅ that reaction may have an easier way than the one that is given, so the rate may be too low. Its calculated uptake is at least tenfold faster on Ru(0001) by all 3 methods."}}